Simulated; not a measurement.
{"material": "amorphous Hf₇₄Ge₂₆ oxide", "nominal_atomic_percent": {"Ge": 8.67, "Hf": 24.67, "O": 66.67}, "how_its_cells_were_made": "The learned potential PET-MAD-S 1.6 cooled 6 melts of about 102 atoms (starting temperature 4100 to 4500 K) at 91 to 99 K/ps, with its pressure corrected to DFT's, to 45% of their starting temperature, and then to 300 K in a few ps. VASP, in r²SCAN+rVV10 without spin, then relaxed each glass's atoms and volume at 0 K. Springs kept the hot anions from pairing. So fast a quench leaves more disorder than a real glass has, and the composition may really crystallise or unmix.", "cell": "Number 1 of 6. One cell's values scatter about the glass's.", "atoms_in_the_cell": {"Ge": 9, "Hf": 25, "O": 68}, "structure": {"method": "A learned potential's quench, last relaxed in r²SCAN+rVV10 by our DFT code.", "cubic_cell_side_angstrom": 10.709, "positions_angstrom": {"Ge": [[5.49, 2.27, 0.49], [8.26, 8.15, 2.17], [9.57, 6.31, 0.18], [4.81, 0.23, 7.35], [7.17, 0.19, 2.98], [8.84, 3.56, 7.16], [4.54, 9.48, 9.99], [3.52, 4.04, 9.39], [3.07, 8.59, 6.13]], "Hf": [[9.44, 8.69, 5.38], [1.69, 5.67, 5.56], [0.47, 2.25, 9.45], [6.18, 6.85, 5.63], [3.8, 6.0, 2.93], [8.92, 2.9, 1.44], [0.28, 9.94, 8.1], [0.99, 0.35, 3.15], [1.31, 3.81, 2.15], [4.65, 6.73, 8.78], [8.97, 1.22, 5.16], [6.72, 3.85, 4.21], [4.24, 3.53, 6.21], [7.59, 8.7, 8.14], [0.93, 7.94, 3.04], [3.97, 1.35, 3.67], [1.19, 2.52, 6.24], [6.49, 5.32, 1.35], [1.81, 7.05, 10.64], [9.73, 10.62, 0.57], [7.6, 1.26, 8.87], [9.58, 5.28, 4.22], [7.53, 5.33, 9.0], [4.63, 8.93, 2.64], [10.57, 6.67, 8.0]], "O": [[1.66, 6.48, 7.36], [8.92, 8.88, 0.77], [0.51, 0.27, 9.94], [2.73, 7.76, 2.05], [5.52, 10.63, 3.62], [0.57, 9.65, 1.76], [4.82, 1.77, 1.96], [2.58, 5.18, 1.54], [6.82, 9.01, 2.54], [0.14, 1.55, 4.71], [9.6, 8.37, 7.49], [4.62, 9.9, 0.91], [5.92, 1.17, 9.94], [8.68, 10.22, 9.13], [8.09, 6.61, 1.4], [10.2, 1.26, 2.04], [2.37, 4.05, 6.81], [5.88, 8.51, 9.35], [5.96, 5.79, 10.13], [7.94, 4.41, 2.67], [0.33, 3.27, 0.53], [4.27, 7.49, 6.89], [3.46, 8.06, 9.88], [7.46, 8.41, 6.08], [4.89, 1.95, 7.31], [0.88, 5.88, 3.52], [3.02, 5.71, 9.68], [4.46, 3.63, 0.07], [2.16, 2.11, 2.75], [5.78, 4.83, 5.79], [0.71, 8.22, 9.35], [4.6, 4.6, 8.1], [0.43, 9.44, 4.32], [7.82, 0.69, 1.4], [10.34, 6.77, 5.63], [8.96, 5.34, 7.47], [4.15, 10.04, 5.96], [6.53, 10.49, 7.67], [2.34, 2.83, 9.29], [8.55, 3.6, 5.37], [8.42, 1.75, 7.02], [8.44, 10.25, 4.12], [9.11, 1.86, 10.2], [6.9, 3.25, 0.79], [8.68, 4.74, 0.01], [5.35, 4.65, 2.87], [3.32, 4.9, 4.58], [9.73, 10.42, 6.35], [7.63, 1.89, 3.67], [7.63, 6.0, 4.58], [2.88, 1.98, 5.35], [0.94, 1.12, 7.64], [1.71, 9.22, 6.99], [10.45, 3.29, 7.85], [0.15, 6.95, 1.25], [6.57, 6.7, 7.76], [0.27, 4.22, 5.38], [5.27, 2.56, 4.67], [2.36, 7.62, 4.8], [0.28, 5.76, 9.82], [8.67, 7.04, 9.47], [3.85, 10.48, 8.74], [7.52, 3.41, 8.44], [4.91, 7.52, 4.2], [9.41, 7.68, 3.43], [10.17, 3.83, 2.86], [2.97, 10.27, 3.31], [5.22, 6.93, 1.74]]}}, "density": {"method": "The volume that VASP's r²SCAN+rVV10 gave after the learned potential's quench.", "known_error": "It was 4% from the measured density (root mean square) in 45 oxide glasses and dense films.", "g_per_cm3": 8.39}, "thermal_conductivity": {"method": "Calculated by the harmonic theory of Allen and Feldman, in r²SCAN+rVV10 without spin, by our plane-wave PAW DFT code. That relaxed the cell's atoms again at its volume, to 0.003 eV/Å, and found its force constants by perturbation theory, at 500 eV and Γ. They were interpolated to 4×4×4 wavevectors, with the long-ranged forces of the Born charges. A mode's diffusivity sums its couplings to the others by the heat flux, and we gave that sum's delta function a Gaussian's standard deviation of 1.1 meV, which is four spacings of the lower half of the modes. The modes have Bose–Einstein statistics, and the structure is frozen at every temperature. Anharmonicity, the long free paths of sound waves, any electrons' heat and a film's interfaces are left out.", "known_error": "It usually reads low, and it failed its check on films. For about 55 bulk oxide glasses at room temperature, it gave a median 0.8 of the measured value, and 0.65 to 1.1 for eight in ten. About a quarter of those were measured as diffusivities, which we multiplied by our own heat capacities. For 19 oxide and nitride films the median was 0.8 too, but that range was 0.5 to 1.6, and it predicted the changes between one laboratory's films no better than assuming none. In–Zn and In–Ga–Zn oxides read 0.45 to 0.75, and no oxide of Hf or Zr could be checked. Other temperatures are nearly unchecked, and the cold values can be much lower still, as Si₃N₄'s was at 100 K.", "at_300_k_w_per_m_k": 0.794, "along_x_y_and_z_at_300_k_w_per_m_k": [0.779, 0.814, 0.787], "by_temperature_w_per_m_k": {"100 K": 0.397, "150 K": 0.542, "200 K": 0.653, "250 K": 0.734, "300 K": 0.794, "400 K": 0.869, "500 K": 0.911, "600 K": 0.937}}, "dielectric_response": {"method": "Perturbation theory in r²SCAN+rVV10 by our DFT code, on a shifted 2×2×2 mesh, with the ions' part from the harmonic modes at Γ. One soft mode can dominate that part in a cell.", "known_error": "These weren't themselves checked against measurements. In 356 oxide cells both constants were a median 2% above those of a method in VASP, whose static constant erred by about 25% against measured oxides. That one was 1.6 to 1.8 times too high for five of nine films with much La or Zr, and only 0.4 to 0.6 of the four highest measured constants, those of Nb₂O₅, SrTa₂O₆, LaLuO₃ and a bismuth borate.", "electronic_dielectric_constant": 4.15, "static_dielectric_constant": 17.6, "mean_born_charges_e": {"Ge": 3.75, "Hf": 4.95, "O": -2.32}}, "run_times": ["r²SCAN+rVV10 relaxation, perturbation theory with a field and Allen–Feldman sums in our DFT code (102 atoms): 868 s on 16 vCPUs (AMD EPYC)."]}